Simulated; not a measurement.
{"formula": "Bi7O5F11", "space_group": "C2", "property": "lattice thermal conductivity", "of": {"temperature_K": 600}, "method": {"name": "the phonons' Boltzmann equation with three-phonon, four-phonon and isotope scattering, and wave-like tunnelling between branches, on forces from r²SCAN", "program": "The DFT code, phono3py 4.13 and FourPhonon 1.3, with our own scripts for the force constants", "known_error": "In our tests near 300 K, some in PBEsol, crystals that were too anharmonic for this method or had imaginary modes came out at 0.3 to 4 times the measured value."}, "notes": ["An element's sites are numbered in the order in which the structure lists them.", "Wavevectors q are in the reciprocal axes of the conventional cell.", "The vibrations are calculated without spin–orbit coupling, which can shift them with such heavy atoms.", "The remaining notes are on the crystal's structure and ground state.", "With spin–orbit coupling a gap in r²SCAN is usually too narrow, so it needn't be nearer the real one than the gap without."], "caution": "Some of these results are doubtful; see the notes after them.", "values": {"conductivity_W_per_m_K": null}, "structure": {"cell": {"a": 13.547, "b": 5.536, "c": 9.178, "beta": 95.73}, "sites": [["Bi", "2a", 0, 0, 0], ["Bi", "4c", 0.0693, 0.6078, 0.7119], ["Bi", "4c", 0.1251, 0.0232, 0.4206], ["Bi", "4c", 0.193, 0.5953, 0.1392], ["O", "2b", 0, 0.8096, 0.5], ["O", "4c", 0.0573, 0.8233, 0.2257], ["O", "4c", 0.107, 0.7295, 0.9499], ["F", "2b", 0, 0.3037, 0.5], ["F", "4c", 0.0578, 0.3321, 0.2169], ["F", "4c", 0.1418, 0.972, 0.6918], ["F", "4c", 0.179, 0.2434, 0.981], ["F", "4c", 0.1894, 0.6587, 0.4643], ["F", "4c", 0.2439, 0.9671, 0.2419]], "relaxed_in": "r²SCAN", "starting_structure": "a measured one from the Crystallography Open Database"}, "ground_state": {"method": "r²SCAN", "program": "dft", "energy_above_hull_meV_per_atom": 0, "magnetic_order": "none"}, "notes_on_the_results": {"notes": ["The conductivity isn't settled, since at 600 K the calculated widths of its phonons are on average 15.9% of their frequencies, counting none as over 100%, and we trust this perturbation theory only up to 8%. The fitted force constants give no imaginary phonon.", "The solution itself came to 0.93 W/(m K), as a mean over directions. That and the figures below may be far off, and count as no values. In our tests, crystals that were too anharmonic mostly came out at 0.4 to 0.9 times their measured conductivities, but CuI at 4 times. The force constants were fitted to the forces in 142 randomly displaced supercells, with Born charges found by perturbation theory with r²SCAN.", "By direction, the solution came to 0.88 W/(m K) along a, 0.77 along b and 1.17 along c, and its principal values are 0.77, 0.84 and 1.19. The lowest lies along b.", "The heat capacity is 2.69 MJ/(m³ K). In displacements as large as classical thermal motion's, the cubic forces are 24% of the harmonic ones. The strongest bonds set that figure, which says little of a loosely held atom. Over all the modes, most of which carry little heat, the phonons' widths are on average 15.9% of their frequencies. Four-phonon collisions make 20% of the scattering of those that carry the heat.", "Half of the heat is carried by phonons below 30 cm⁻¹, and nine tenths below 275, in a spectrum that reaches 615. Half is carried by free paths of over 6.9 nm, in modes that hold 0.41% of the heat capacity. Half is carried by phonons that are faster than 1.7 km/s, and half by those that live longer than 3.5 ps. These medians follow whichever modes still carry the heat, so more scattering can raise them.", "By frequency, in steps of 50 cm⁻¹ from zero, the shares of the heat are 76, 7, 2, 2, 2, 1, 1, 1 and 3%, with 5% above 450. By branch, counted from the lowest at each wavevector, the first 6 carry 24, 31, 20, 2, 2 and 1%, and the other 63 together 20%.", "These are the 8 modes with the largest shares of the heat on this mesh of 270 wavevectors, each with its number of equivalent wavevectors, its frequency, speed and lifetime, and their joint share: branch 3 at q = (0, 1/9, 0), ×2, 21 cm⁻¹, 3.0 km/s, 8.0 ps, 3.5%; branch 3 at q = (0, 0, 1/5), ×2, 29 cm⁻¹, 3.7 km/s, 4.4 ps, 3.3%; branch 2 at q = (0, 1/9, 0), ×2, 11 cm⁻¹, 1.6 km/s, 25 ps, 3.2%; branch 2 at q = (0, 0, 1/5), ×2, 16 cm⁻¹, 2.0 km/s, 14 ps, 3.2%; branch 3 at q = (1/3, 0, 0), ×2, 30 cm⁻¹, 3.4 km/s, 4.3 ps, 3.1%; branch 2 at q = (0, 1/9, 1/5), ×4, 19 cm⁻¹, 1.8 km/s, 9.4 ps, 2.9%; branch 3 at q = (0, 1/9, 1/5), ×4, 34 cm⁻¹, 3.1 km/s, 3.0 ps, 2.7%; branch 2 at q = (1/3, 1/9, 0), ×4, 20 cm⁻¹, 1.8 km/s, 8.0 ps, 2.6%. The modes nearest Γ also stand for the longer waves that the mesh misses, so their shares, and those of the lowest frequencies, depend on the mesh. The four-phonon rates are sampled at random, so the lifetime and share of a mode that is scattered mostly that way can be far off.", "It would be 9% higher without four-phonon scattering, the same with one isotope of each element, and the same by relaxation times. Tunnelling between modes gives 68% of it, or 0.63 W/(m K), which is left out of the shares of the heat above. Our own correction for the longest sound waves, which phono3py's mesh samples poorly, gives 6% of the conductivity. In grains of 100 nm, whose walls scatter every phonon, it is 0.90 W/(m K), or 97% as much. Of the heat in those grains, tunnelling aside, half is carried below 32 cm⁻¹ and nine tenths below 335, and the lowest three branches carry 73%. With the bulk crystal's tunnelling, the conductivity within such a grain is 0.85 W/(m K) along a, 0.74 along b and 1.13 along c. Tunnelling isn't calculated again for the mean values without four-phonon scattering, with one isotope of each element and in grains, but is held at 0.63 W/(m K).", "By the fitted force constants, the lowest optical mode at Γ is 49 cm⁻¹, with 60% of its kinetic energy on Bi (21% on Bi1 and 19% on Bi3) and 39% on F (13% on F5); and the lowest mode of the waves that double the cell, at q = (0, 0, 1/2), is 27 cm⁻¹, moving the atoms mostly along b, with 81% of its kinetic energy on Bi (33% on Bi4 and 19% on Bi1) and 14% on F. Under 40 cm⁻¹ the fit can be off by tens of cm⁻¹, and can hide a weak instability.", "At 600 K its phonons are strongly damped. Heat then also shifts their frequencies, which is left out, and can change the value by a third or more.", "A separate calculation of its harmonic spectrum, by frozen waves, found no imaginary mode at its own wavevectors.", "The remaining notes are on the crystal's structure and ground state.", "Without spin–orbit coupling, a wide gap in r²SCAN of an oxide of Bi is typically within about 10% of the measured edge of absorption."]}, "run_times": {"this_property": ["Drawing of randomly displaced supercells: 4 s on 4 vCPUs (Intel Xeon).", "r²SCAN single point, 144 runs: from 10 s (69 atoms, 4 k-points) to 44 s (115 atoms, 4 k-points) on 16 vCPUs (AMD EPYC), summing to 50 min.", "r²SCAN single point, 2 runs (69 atoms, 3 k-points): 24 to 26 s each on 4 vCPUs (AMD EPYC).", "r²SCAN DFPT permittivity and Born charges with their ground state (23 atoms, 30 k-points, further k-points of its own for the field's response): 25 s on 16 vCPUs (AMD EPYC).", "phono3py and FourPhonon, phonon Boltzmann transport with three-phonon scattering and randomly sampled four-phonon processes, after a fit of force constants to given forces (23 atoms, 270 three-phonon q-points): 19 min on 16 vCPUs (Intel Xeon).", "Together these used 18 vCPU-hours."]}}